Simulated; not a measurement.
{"formula": "K2HgSiTe4", "space_group": "I-42m", "property": "band gap", "method": {"name": "HSE06, without phonons or spin–orbit coupling, but for the values that name the coupling", "program": "dft", "known_error": "In our tests on 150 semiconductors to which it gave 1 to 4 eV, HSE06 missed the measured gap by 0.3 eV on average, and was up to about 1 eV too narrow in ionic ones."}, "notes": ["HSE06's band edges were sought on its k-mesh, at points where the ground state's bands lie at or near their edges, and where its own levels pointed to a narrower gap. So a place that symmetry doesn't fix is usually taken from those bands, and is only rough.", "The change that spin–orbit coupling makes to the gap is from HSE06 made self-consistent with it.", "In our tests on 16 gaps under 4 eV, HSE06 with the coupling was 0.2 eV narrower than measured on average, and it can be 1 eV narrower in an ionic crystal.", "Coordinates of k are in the reciprocal axes of the conventional cell."], "structure": {"cell": {"a": 8.491, "c": 7.214}, "sites": [["K", "4c", 0, 0.5, 0], ["Hg", "2a", 0, 0, 0], ["Si", "2b", 0, 0, 0.5], ["Te", "8i", 0.1677, 0.1677, 0.2838]], "relaxed_in": "r²SCAN+rVV10", "starting_structure": "a calculated one, made by putting other elements into a structure from the Materials Project or the Crystallography Open Database and relaxing it with the learned potential PET-OMat"}, "values": {"band_gap_eV": 1.4, "gap_type": "indirect", "valence_top_at": "near k = (0.12, 0.13, 0.75)", "conduction_bottom_at": "zone-boundary point k = (1, 0, 0)", "least_direct_gap_eV": 1.48, "least_direct_gap_at": "zone-boundary point k = (1, 0, 0)", "band_gap_with_spin_orbit_eV": 1.23, "least_direct_gap_with_spin_orbit_eV": 1.4}, "ground_state": {"method": "r²SCAN+rVV10", "program": "dft", "energy_above_hull_meV_per_atom": 0, "band_gap_eV": 0.97, "band_gap_with_spin_orbit_eV": 0.82, "magnetic_order": "none"}, "notes_on_the_results": {"notes": ["At their nearest, the two edges' k-points lie 0.25 Å⁻¹ apart."]}, "run_times": {"this_property": ["HSE06 single point with band energies, 2 runs (8 atoms): 31 s (3×3×3 k-mesh, bands at 2 k-points) and 96 s (4×4×4 k-mesh, bands at 3 k-points) on 16 vCPUs (Intel Xeon).", "HSE06+SOC single point with band energies (8 atoms, 3×3×3 k-mesh, bands at 2 k-points): 5.6 min on 16 vCPUs (Intel Xeon Platinum 8259CL).", "Together these used 2.1 vCPU-hours."]}}